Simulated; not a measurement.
{"property": "formation energy and charge levels of a defect in a 2D semiconductor or insulator", "host": "monolayer phosphorene (black phosphorus)", "formula": "P", "defect": "an adatom of C", "symbol": "C_ad", "series": ["Adatoms on monolayer phosphorene, with what is put in changing", "Monolayers with C as an adatom, with the host changing"], "method": "Plane-wave PAW DFT in our DFT code, on a free-standing monolayer that repeats only in its plane, with no symmetry and no vibrations. r²SCAN+rVV10 made 108 rough relaxations in a cell of 48 sites at one k-point, from different sites, remade bonds, random moves and net spins, and from the lowest neutral shapes among 120 relaxations in the learned potential PET-MAD and in another. r²SCAN+rVV10 relaxed the lowest few at each charge in the main cell of 144 sites at Γ, and HSE06, which has no dispersion here, relaxed the lowest few of those, and each charge's shape at the next. r²SCAN+rVV10 also tried HSE06's lowest. rev-vdW-DF2 relaxed only r²SCAN+rVV10's lowest, or failing that HSE06's. Each of these three functionals has its own lattice, which is held. Forces were brought under 0.025 eV/Å. The charges from −2 to +2 were tried. The screened hybrid is a single point on HSE06's structure. It is r²SCAN with a share of exact exchange that follows the sheet's calculated screening, from 7% at short range to 100% at long range. Spin–orbit coupling is only in the values that name it, which are single points with any moment along the normal. Each listed charge's lowest state in the main cell was tested by our DFT code's search for lower electronic states. A charged cell is corrected to a lone defect by our own form of the dielectric-slab correction (after Komsa and others, Phys. Rev. X 4, 031044), with r²SCAN+rVV10's static polarisabilities and the far atoms' potentials.", "lab_check_and_known_error": "This kind missed its lab check for levels, sites and ionisation energies, and passed it for the type of doping. The levels were measured by tunnelling in Mo and W dichalcogenides on substrates, while these sheets are free, and are themselves uncertain by 0.1 to 0.35 eV. With spin–orbit shifts added, HSE06's one-electron levels missed 21 measured depths by 0.30 eV on average (14% of the gap, against a mark of 10%), mostly by being shallower, and ordered 87% of clearly different pairs rightly. Its charge transition levels missed 12 by 0.29 eV (15%), the screened hybrid's by 0.27 (14%), and both ordered only 55% rightly. HSE06 had the measured type of doping in 24 of 26 cases, and the site, shape or spin in 10 of 14, some of them measured on thicker crystals, and two hosts' ionisation energies missed by 3% on average. Before doubtful measurements were set aside those were 25 of 29, 10 of 15 and, for three hosts, 6%. No formation energy was checked against a measurement. In r²SCAN+rVV10, and mostly in Mo and W dichalcogenides, a cell about twice as large moved formation energies and levels by 0.02 eV on average (under 1% of the mean energy or gap), though a shallow carrier's can move by 0.2. In that functional VASP repeated 49 formation energies to 0.02 eV on average (0.7% of their mean size), and 99 levels to under 0.01 eV (0.3% of the gap). In 59 cases from across this kind, a search with three times the starts found an HSE06 state that was over 0.1 eV lower (4% of a typical gap) at 10 of 195 charges, by up to 0.85 eV, though at none in a Mo or W dichalcogenide.", "definitions": "A defect counts as named while its guests stay near their sites and no other atom leaves its own by most of a bond. Other defects of the same atoms, such as swaps, weren't searched in full. Charge transition levels are thermodynamic, between the lowest shapes and spins found at each charge, and include the weakly screened energy of charging a sheet in vacuum. Of the band gaps, only the screened hybrid's and G₀W₀'s have that energy too, so a level just beyond another method's edge (a negative depth) can be inside a free sheet's gap. The screened hybrid's depths can be a few tenths of an eV too large, as its gap is mostly wider than G₀W₀'s and lacks spin–orbit coupling. A substrate or a dielectric would narrow the gap, and make donors and acceptors shallower. A carrier spreads over the cell if its mean weight on the outer half of the atoms is over 60% of that on all. A charge that is only such a carrier isn't counted, and a method that doesn't hold a charge has no value for its levels. A defect that is positive at mid-gap acts as a donor, and one that is negative as an acceptor, while a neutral one may still be a deep trap. There two charges are given where a level lies within 0.1 eV, and a neutral defect's spread carrier counts as given up. The screening length is 2π times the in-plane polarisability. One-electron levels are Kohn–Sham eigenvalues above that method's valence band, aligned by the far atoms with no charge correction. They're among the ten bands on either side of the last filled one, less those that spread over the cell. Without spin or spin–orbit coupling each holds two electrons. HSE06's solid reservoirs have r²SCAN+rVV10's cells, which are scaled to its own minimum unless they hold layers, chains or molecules. In a limit that is rich in one of the host's elements, the monolayer sets the other's, and no further compound is considered. A method in which the monolayer is unstable against its elements has no such limits. Heights count from the bent sheet, and nearest atoms are in Å from the defect's middle, with z along the normal. Moments are Hirshfeld's. A small v is a vacancy.", "notes": ["In HSE06 and r²SCAN+rVV10 neutral C_ad is metastable, since the same atoms are lower as another defect, which is described at the end. No barrier between them was calculated, and no other neutral value is of that form.", "C_ad(0) is counted, in r²SCAN+rVV10 and the runs that start from it, with a net spin of 2 μB.", "C_ad(0) has another spin within 0.05 eV in HSE06, so its spin is undecided.", "At the charge +2, HSE06 didn't hold a further hole at the defect.", "In HSE06 the level to the charge -2 lies well inside the conduction band, and isn't listed."], "host_values": {"lattice_constants_Å": {"HSE06": [3.284, 4.583], "r²SCAN+rVV10": [3.288, 4.587], "rev-vdW-DF2": [3.309, 4.541]}, "bonds_in_HSE06_Å": {"P–P": [2.2, 2.23]}, "band_gap_eV": {"HSE06": 1.6, "screened hybrid": 2.15, "r²SCAN+rVV10": 1.03, "rev-vdW-DF2": 0.78, "r²SCAN+rVV10 with spin–orbit coupling": 1.03, "G₀W₀ from r²SCAN, on HSE06's structure": 2.18}, "valence_band_from_the_vacuum_eV": {"HSE06": -5.46, "screened hybrid": -5.76, "r²SCAN+rVV10": -5.2, "rev-vdW-DF2": -5.16, "r²SCAN+rVV10 with spin–orbit coupling": -5.2}, "static_screening_length_in_r²SCAN+rVV10_Å": 32.4}, "formation_energy_when_neutral_eV": {"caution": "Some of these results are doubtful; see the notes after them.", "from graphite": {"HSE06": 3.16, "r²SCAN+rVV10": 3.05, "rev-vdW-DF2": 2.96}, "notes_on_the_results": {"caution": ["At the charge 0, r²SCAN+rVV10 has another shape or spin than HSE06, and rev-vdW-DF2 starts from that. At the charge 0 the same atoms were 0.2 eV lower as another defect, in HSE06, which isn't counted."]}}, "energy_released_as_the_free_neutral_atom_joins_the_sheet_eV": {"HSE06": 4.53, "r²SCAN+rVV10": 4.66, "rev-vdW-DF2": 4.85}, "charge_with_the_Fermi_level_at_mid_gap": {"HSE06": "0", "screened hybrid": "0", "r²SCAN+rVV10": "0", "rev-vdW-DF2": "0"}, "charges_stable_within_the_gap": {"HSE06": [0, -1], "screened hybrid": [1, 0, -1]}, "charge_transition_levels": [{"transition": "(+1/0)", "caution": "Some of these results are doubtful; see the notes after them.", "from_the_vacuum_eV": {"HSE06": -5.61, "screened hybrid": -5.55, "r²SCAN+rVV10": -5.47, "rev-vdW-DF2": -5.38, "r²SCAN+rVV10 with spin–orbit coupling": -5.47}, "above_the_valence_band_eV": {"HSE06": -0.16, "screened hybrid": 0.21, "r²SCAN+rVV10": -0.27, "rev-vdW-DF2": -0.23, "r²SCAN+rVV10 with spin–orbit coupling": -0.27}, "below_the_conduction_band_eV": {"HSE06": 1.75, "screened hybrid": 1.94, "r²SCAN+rVV10": 1.31, "rev-vdW-DF2": 1.01, "r²SCAN+rVV10 with spin–orbit coupling": 1.31}, "notes_on_the_results": {"caution": ["At the charge 0, r²SCAN+rVV10 has another shape or spin than HSE06, and rev-vdW-DF2 starts from that. At the charge 0 the same atoms were 0.2 eV lower as another defect, in HSE06, which isn't counted."]}}, {"transition": "(0/-1)", "caution": "Some of these results are doubtful; see the notes after them.", "from_the_vacuum_eV": {"HSE06": -4.36, "screened hybrid": -4.42, "r²SCAN+rVV10": -4.4, "rev-vdW-DF2": -4.54, "r²SCAN+rVV10 with spin–orbit coupling": -4.39}, "above_the_valence_band_eV": {"HSE06": 1.09, "screened hybrid": 1.33, "r²SCAN+rVV10": 0.8, "rev-vdW-DF2": 0.61, "r²SCAN+rVV10 with spin–orbit coupling": 0.8}, "below_the_conduction_band_eV": {"HSE06": 0.5, "screened hybrid": 0.82, "r²SCAN+rVV10": 0.23, "rev-vdW-DF2": 0.17, "r²SCAN+rVV10 with spin–orbit coupling": 0.23}, "notes_on_the_results": {"caution": ["At the charge 0, r²SCAN+rVV10 has another shape or spin than HSE06, and rev-vdW-DF2 starts from that. At the charge 0 the same atoms were 0.2 eV lower as another defect, in HSE06, which isn't counted."]}}], "agreement_of_the_methods": "HSE06, r²SCAN+rVV10 and rev-vdW-DF2 agree on the sign of the formation energy from the elements, and span 0.20 eV, or 6% of the largest. HSE06, screened hybrid, r²SCAN+rVV10 and rev-vdW-DF2 agree on its charge at mid-gap. From the vacuum, the 4 functionals' (+1/0) levels span 0.23 eV, or 14% of HSE06's gap. From the vacuum, the 4 functionals' (0/-1) levels span 0.18 eV, or 11% of HSE06's gap.", "states": [{"charge": 1, "method": "HSE06", "net_spin_μB": 1, "structure": "One C lies 0.00 Å beyond the sheet's outer plane of atoms, in a hollow, with 3 P at 1.75 (×2) and 1.79 Å. Of the host's atoms, these have drawn apart: P–P from 2.20 to 3.02 Å and P–P from 2.20 to 3.03 Å. The sheet bends by 0.3 Å across the cell.", "largest_moments_μB": ["P 0.56"], "Bader_charges_e": ["C -1.95"], "one_electron_levels_in_the_gap_eV": {"HSE06": ["0.41: up, empty, 78% on P, 22% on C", "0.45: down, empty, 78% on P, 22% on C", "0.59: down, empty, 97% on P"], "r²SCAN+rVV10 with spin–orbit coupling": ["0.10: empty", "0.19: empty", "0.30: empty"]}, "charge_correction_eV": 0.61, "nearest_atoms": ["C 0.00 0.00 0.91", "P 1.56 -0.79 0.77", "P -1.56 -0.79 0.77", "P 0.01 1.72 1.42", "P 0.01 2.11 -0.78", "P -1.64 -1.49 -1.36", "P 1.64 -1.49 -1.36", "P 3.08 0.85 0.99", "P -3.08 0.85 1.00"]}, {"charge": 0, "method": "HSE06", "net_spin_μB": 0, "structure": "One C lies 0.00 Å beyond the sheet's outer plane of atoms, in a hollow, with 3 P at 1.71, 1.77 and 1.82 Å. Of the host's atoms, these have drawn apart: P–P from 2.20 to 2.93 Å and P–P from 2.20 to 3.06 Å. The sheet bends by 0.2 Å across the cell.", "Bader_charges_e": ["C -1.98"], "one_electron_levels_in_the_gap_eV": {"HSE06": ["1.00: empty, 83% on P, 17% on C"], "r²SCAN+rVV10 with spin–orbit coupling": ["0.07: filled", "0.53: empty", "0.65: empty"]}, "nearest_atoms": ["C 0.00 0.00 1.12", "P -0.29 1.68 1.25", "P 1.61 -0.70 0.93", "P -1.54 -0.97 1.28", "P 0.21 2.14 -0.85", "P -1.59 -1.45 -0.90", "P -3.00 0.78 1.31", "P 1.66 -1.51 -1.14", "P 3.11 0.96 1.01"], "next_states_found": [{"higher_by_eV": {"HSE06": 0.03}, "net_spin_μB": 2, "structure": "One C lies 0.12 Å beyond the sheet's outer plane of atoms, in a hollow, with 3 P at 1.78 Å. Of the host's atoms, these have drawn apart: P–P from 2.20 to 3.02 Å (×2). The sheet bends by 0.3 Å across the cell."}]}, {"charge": -1, "method": "HSE06", "net_spin_μB": 1, "structure": "One C lies 0.07 Å beyond the sheet's outer plane of atoms, in a hollow, with 3 P at 1.76 and 1.79 (×2) Å. Of the host's atoms, these have drawn together: P–P from 3.28 to 2.36 Å. Of the host's atoms, these have drawn apart: P–P from 2.20 to 2.76 Å, P–P from 2.20 to 2.85 Å and P–P from 2.20 to 3.17 Å. The sheet bends by 0.2 Å across the cell.", "largest_moments_μB": ["C 0.35", "P 0.08", "P 0.07", "P 0.07", "P 0.06", "P 0.06", "P 0.06"], "Bader_charges_e": ["C -1.96"], "one_electron_levels_in_the_gap_eV": {"HSE06": ["0.32: up, filled, 97% on P", "0.37: up, filled, 83% on P, 17% on C", "0.34: down, filled, 99% on P", "1.36: down, empty, 80% on P, 20% on C"], "r²SCAN+rVV10 with spin–orbit coupling": ["0.25 (×2): filled", "0.30: filled", "0.85: empty"]}, "charge_correction_eV": 0.59, "nearest_atoms": ["C 0.00 0.00 1.20", "P 1.59 -0.75 1.11", "P -1.58 -0.83 1.18", "P -0.36 1.74 1.36", "P -2.64 1.15 1.34", "P -0.07 2.11 -0.81", "P 1.58 -1.42 -1.03", "P -1.71 -1.41 -0.98", "P 3.09 0.91 1.14"]}], "lowest_neutral_shapes_of_the_search": [{"method": "r²SCAN+rVV10, roughly, in the small cell", "above_the_lowest_eV": 0.0, "net_spin_μB": 0, "structure": "One C lies 0.01 Å beyond the sheet's outer plane of atoms, in a hollow, with 3 P at 1.73, 1.77 and 1.82 Å. Of the host's atoms, these have drawn apart: P–P from 2.21 to 2.89 Å and P–P from 2.21 to 3.11 Å."}, {"method": "r²SCAN+rVV10, roughly, in the small cell", "above_the_lowest_eV": 0.31, "net_spin_μB": 0, "structure": "One C lies 0.74 Å beyond the sheet's outer plane of atoms, bridging two atoms, with 2 P at 1.68 Å. The sheet bends by 0.3 Å across the cell."}, {"method": "r²SCAN+rVV10, roughly, in the small cell", "above_the_lowest_eV": 0.4, "net_spin_μB": 0, "structure": "One C lies 0.57 Å beyond the sheet's outer plane of atoms, in a hollow, with 3 P at 1.75 (×2) and 2.00 Å. The sheet bends by 0.3 Å across the cell."}], "the_same_neutral_atoms_as_another_defect": {"lower_by_eV": {"HSE06": 0.21, "r²SCAN+rVV10": 0.18}, "method": "HSE06", "net_spin_μB": 0, "structure": "One C lies in the sheet's middle plane, in a hollow, with 3 P at 1.71, 1.74 and 1.76 Å. Of the host's atoms, these have drawn apart: P–P from 2.23 to 3.36 Å. The sheet bends by 0.4 Å across the cell."}, "run_times": ["r²SCAN+rVV10 single point in our DFT code (48 atoms): 12 s on 4 vCPUs (AMD EPYC).", "r²SCAN+rVV10 rough relaxations of the search, up to eight in turn, in our DFT code, 18 runs (49 atoms): 73 to 1,310 s each on 4 vCPUs (AMD EPYC, Intel Xeon).", "relaxations with a learned potential, and not DFT (49 atoms): 14 s on one shared H100.", "relaxations with the learned potential PET-MAD, and not DFT (49 atoms): 138 s on 16 vCPUs (AMD EPYC).", "r²SCAN+rVV10 single point in our DFT code, 6 runs (144 to 145 atoms): 32 to 197 s each on 16 vCPUs (AMD EPYC, Intel Xeon).", "r²SCAN+rVV10 relaxation in our DFT code, 14 runs (145 atoms): 74 to 831 s each on 16 vCPUs (AMD EPYC, Intel Xeon).", "HSE06 single point in our DFT code (144 atoms): 13 s on one H200.", "HSE06 relaxation in our DFT code, 11 runs (145 atoms): 11 to 48 s each on one H200.", "HSE06 relaxation in our DFT code (145 atoms): 669 s on 16 vCPUs (AMD EPYC).", "r²SCAN+rVV10 search for a lower electronic state in our DFT code, 6 runs (145 atoms): 153 to 483 s each on 16 vCPUs (Intel Xeon, Intel Xeon 6975P-C).", "HSE06 search for a lower electronic state in our DFT code, 5 runs (145 atoms): 23 to 37 s each on one H200.", "screened hybrid single point in our DFT code (144 atoms): 35 s on one H200.", "screened hybrid single point with a search for a lower electronic state in our DFT code, 4 runs (145 atoms): 40 to 89 s each on one H200.", "rev-vdW-DF2 single point in our DFT code (144 atoms): 20 s on 16 vCPUs (AMD EPYC).", "rev-vdW-DF2 relaxation with a search for a lower electronic state in our DFT code, 4 runs (145 atoms): 105 to 524 s each on 16 vCPUs (AMD EPYC, Intel Xeon).", "r²SCAN+rVV10 spin–orbit single point in our DFT code (144 atoms): 10 s on one H100.", "r²SCAN+rVV10 spin–orbit single point with a search for a lower electronic state in our DFT code, 4 runs (145 atoms): 10 to 24 s each on one H200."]}